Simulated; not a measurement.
{"formula": "Cu2In2Te3S", "space_group": "C2", "property": "Raman spectrum", "method": {"name": "harmonic modes at Γ, from force constants by displacements in r²SCAN+rVV10, and Born charges and Raman tensors by perturbation theory in r²SCAN, with Placzek's formula for a powder's areas at 532 nm and 300 K, off resonance", "program": "The DFT code, with our own scripts for the modes, their symmetries and their areas", "known_error": "In our tests on 40 insulators, half of 110 measured Raman lines were met within 1.4%, and nine in ten within 7%."}, "notes": ["Strongest means of largest area. Widths aren't calculated, and a narrow line may stand taller.", "Only a few kinds of bond are examined in naming a mode's motion, so it may also stretch others.", "Copper's filled 3d levels lie too high in r²SCAN, which often makes the gap far too narrow, so the electrons' response may be several times too large.", "Stability away from Γ wasn't calculated.", "The values leave out spin–orbit coupling.", "The remaining notes are on the crystal's structure and ground state.", "r²SCAN+rVV10 puts Cu's and Ag's filled d levels too high, so such a compound's gap is typically 0.6 to 1.1 eV too narrow, and can close.", "With spin–orbit coupling a gap in r²SCAN+rVV10 is usually too narrow, so it needn't be nearer the real one than the gap without."], "caution": "Some of these results are doubtful; see the notes after them.", "structure": {"cell": {"a": 13.473, "b": 6.014, "c": 6.04, "beta": 116.6}, "sites": [["Cu", "4c", 0.1131, 0, 0.8351], ["In", "4c", 0.1203, 0.4564, 0.3844], ["Te", "2a", 0, 0.759, 0], ["Te", "4c", 0.2492, 0.7257, 0.7884], ["S", "2b", 0, 0.2036, 0.5]], "relaxed_in": "r²SCAN+rVV10", "starting_structure": "a calculated one from the Open Quantum Materials Database"}, "values": {"lines_allowed_by_symmetry": 21, "strongest_line_cm-1": null, "strongest_line_percent_of_area": null, "strongest_line_efficiency_1e-9_per_cm_per_sr": null, "total_efficiency_1e-9_per_cm_per_sr": null, "lines": [{"frequency_cm-1": 53, "symmetry": "B", "area_percent_of_strongest": null, "kinetic_energy_and_motion": "Te 40%, In 36%, Cu 21%"}, {"frequency_cm-1": 54, "symmetry": "A", "area_percent_of_strongest": null, "kinetic_energy_and_motion": "Te 40%, In 34%, Cu 23%"}, {"frequency_cm-1": 65, "symmetry": "A", "area_percent_of_strongest": null, "kinetic_energy_and_motion": "Te 47%, Cu 29%, In 24%"}, {"frequency_cm-1": 67, "symmetry": "B", "area_percent_of_strongest": null, "kinetic_energy_and_motion": "In 39%, Te 31%, Cu 26%"}, {"frequency_cm-1": 71, "symmetry": "B", "area_percent_of_strongest": null, "kinetic_energy_and_motion": "Cu 39%, Te 30%, In 23%"}, {"frequency_cm-1": 75, "symmetry": "A", "area_percent_of_strongest": null, "kinetic_energy_and_motion": "In 41%, Te 32%, Cu 23%"}, {"frequency_cm-1": 130, "symmetry": "A", "area_percent_of_strongest": null, "kinetic_energy_and_motion": "Cu 78%, In 16%"}, {"frequency_cm-1": 131, "symmetry": "B", "area_percent_of_strongest": null, "kinetic_energy_and_motion": "Cu 83%"}, {"frequency_cm-1": 145, "symmetry": "B", "area_percent_of_strongest": null, "kinetic_energy_and_motion": "Te 69%, Cu 20%"}, {"frequency_cm-1": 145, "symmetry": "A", "area_percent_of_strongest": null, "kinetic_energy_and_motion": "Te 71%"}, {"frequency_cm-1": 151, "symmetry": "B", "area_percent_of_strongest": null, "kinetic_energy_and_motion": "Te 70%, Cu 15%"}, {"frequency_cm-1": 154, "symmetry": "A", "area_percent_of_strongest": null, "kinetic_energy_and_motion": "Cu 52%, Te 27%, In 21%"}, {"frequency_cm-1": 157, "symmetry": "B", "area_percent_of_strongest": null, "kinetic_energy_and_motion": "Te 51%, Cu 39%"}, {"frequency_cm-1": 161, "symmetry": "A", "area_percent_of_strongest": null, "kinetic_energy_and_motion": "Cu 57%, Te 24%, In 19%"}, {"frequency_cm-1": 165, "symmetry": "B", "area_percent_of_strongest": null, "kinetic_energy_and_motion": "Te 60%, In 33%"}, {"frequency_cm-1": 172, "symmetry": "A", "area_percent_of_strongest": null, "kinetic_energy_and_motion": "Te 54%, In 43%"}, {"frequency_cm-1": 175, "symmetry": "A", "area_percent_of_strongest": null, "kinetic_energy_and_motion": "In 50%, Te 49%"}, {"frequency_cm-1": 178, "symmetry": "B", "area_percent_of_strongest": null, "kinetic_energy_and_motion": "In 55%, Te 43%"}, {"frequency_cm-1": 277, "symmetry": "B", "area_percent_of_strongest": null, "kinetic_energy_and_motion": "S 85%"}, {"frequency_cm-1": 281, "symmetry": "A", "area_percent_of_strongest": null, "kinetic_energy_and_motion": "S 84%"}, {"frequency_cm-1": 285, "symmetry": "B", "area_percent_of_strongest": null, "kinetic_energy_and_motion": "S 86%; stretches Cu–S"}], "optical_modes_by_where_symmetry_allows_them": {"Raman and infrared": "10A + 11B"}, "mean_electronic_permittivity": 11.34}, "ground_state": {"method": "r²SCAN+rVV10", "program": "dft", "energy_above_hull_meV_per_atom": 20, "magnetic_order": "none"}, "notes_on_the_results": {"notes": ["In r²SCAN+rVV10 the least direct gap is only 0.43 eV, under our limit of 0.7 eV, below which a response of third order depends strongly on the gap, and may not be converged. So the lines' areas are unsettled, and nothing that rests on them counts as a value.", "By the unsettled areas, the line of largest area, at 145 cm⁻¹ and of symmetry A, has an efficiency of 37923 × 10⁻⁹ per cm and steradian, and 42% of the area of all the transverse lines. Together, they have 89397 × 10⁻⁹ per cm and steradian.", "In the vibration at 145 cm⁻¹, with the largest move of an atom taken as 0.1 Å, the first-order changes of length include +0.02 Å for Cu–S (2.27 Å long), −0.08 to −0.06 Å for Cu–Te (2.57 to 2.60 Å long, and changing most at 2.57) and +0.06 to +0.10 Å for In–Te (2.78 to 2.82 Å long, and changing most at 2.82).", "With a least direct gap of only 0.43 eV in r²SCAN+rVV10, the Raman strengths are rough, and in our test a gap of 1.2 eV gave ZnO the wrong strongest line. They grow fast as a gap narrows, so any error in the gap shows in them, and a laser of 2.33 eV that is near the real gap, or above it, gives other strengths, by resonance.", "Polar modes are given at their transverse frequencies, with only the Raman area that is scattered within about 15 cm⁻¹ of those. Their longitudinal and oblique waves scatter at other frequencies, up to 297 cm⁻¹, and are left out of the lines, the total and the shares."]}, "run_times": {"this_property": ["r²SCAN+rVV10 finite-difference Γ-point phonons with their ground state (8 atoms, 200 k-points): 3.7 min on 16 vCPUs (AMD EPYC).", "r²SCAN DFPT permittivity and Born charges with their ground state (8 atoms, 200 k-points, further k-points of its own for the field's response): 7 s on one H100 GPU.", "r²SCAN DFPT Raman tensors and χ⁽²⁾ with their ground state (8 atoms, 4×4×4 k-mesh, 9×9×9 k-mesh for the density and further k-points of its own for the field's response): 37 min on 16 vCPUs (AMD EPYC).", "Together these used 11 vCPU-hours and 7 s of an H100."]}}